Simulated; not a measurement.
{"formula": "Sc2CuAu3", "space_group": "P4mm", "property": "surface energy and work function", "of": {"face": "(0 0 1)", "terminations": ["Au, with Sc at 1.41 Å beneath it as cut", "Au, with Sc at 1.32 Å beneath it as cut"]}, "method": {"name": "r²SCAN on a slab", "program": "dft", "known_error": "In our r²SCAN tests, work functions were 0.2 eV too low on average and up to 0.7 (37 faces of 16 crystals), and five elements' mean surface energies within 21% of measurement; compounds' are untested."}, "notes": ["The surface stress is rough: in our test on one face of a metal, it went from 0.8 to 1.9 N/m with the mesh and the thickness.", "The slab's two sides differ, so its energy and stress are their means, and any pair of numbers is in the order of the terminations.", "The slab is bare and stoichiometric. A learned potential (PET-OMat) chose its cut and starting positions, from which r²SCAN relaxed it, with its middle held. A reconstruction may have been missed, and no other thickness was tried.", "The values leave out spin–orbit coupling."], "structure": {"cell": {"a": 3.489, "c": 8.633}, "sites": [["Sc", "1a", 0, 0, 0], ["Sc", "1b", 0.5, 0.5, 0.4942], ["Cu", "1a", 0, 0, 0.3269], ["Au", "1a", 0, 0, 0.647], ["Au", "1b", 0.5, 0.5, 0.1747], ["Au", "1b", 0.5, 0.5, 0.8363]], "relaxed_in": "r²SCAN", "starting_structure": "a calculated one from the Open Quantum Materials Database", "slab": {"atoms": 12, "thickness_A": 17.3, "surface_cell": {"a": 3.49, "b": 3.49, "gamma": 90.0}}}, "values": {"mean_surface_energy_J_per_m2": 1.55, "work_function_eV": [4.84, 4.86], "mean_tensile_surface_stress_averaged_over_directions_N_per_m": 1.9, "outer_atoms_move_out_from_slab_middle_A": [{"Au": 0.03}, {"Au": -0.01}]}, "ground_state": {"method": "r²SCAN", "program": "dft", "energy_above_hull_meV_per_atom": 2, "magnetic_order": "none"}, "notes_on_the_results": {"notes": ["The cut breaks 32.9 Au–Au (2.96 Å) and 16.4 Sc–Au (2.95 to 3.05 Å) bonds per nm², for the two new faces together."]}, "run_times": {"this_property": ["The learned potential PET-OMat, first guess at the structure, which DFT may not use (6 atoms): 9 s on 4 vCPUs (AMD EPYC).", "The learned potential PET-OMat, screening and relaxations of candidate slabs, 3 runs (at most 112 atoms): from 21 s (1 face) to 2.1 min (14 faces) on 16 vCPUs, summing to 3.2 min.", "r²SCAN relaxation in a fixed cell, 5 runs (cell with vacuum, 4 steps): from 17 s (12 atoms, 121 k-points) to 3.3 min (48 atoms, 30 k-points) on 16 vCPUs (Intel Xeon), summing to 7.2 min.", "r²SCAN single point, 5 runs: from 55 s (30 atoms, 77 k-points, cell with vacuum) to 3.6 min (48 atoms, 56 k-points, cell with vacuum) on 16 vCPUs (Intel Xeon), summing to 10 min.", "r²SCAN single point, 4 runs: from 72 s (12 atoms, 256 k-points, cell with vacuum) to 2.0 min (6 atoms, 2,079 k-points) on 4 vCPUs (Intel Xeon), summing to 5.9 min.", "Together these used 5.9 vCPU-hours.", "These runs were for 5 cuts of its faces together."]}}